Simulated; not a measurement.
{"formula": "Y2HgO4", "space_group": "C2/m", "property": "spin–orbit splittings at the band edges", "method": {"name": "r²SCAN with spin–orbit coupling", "program": "dft", "known_error": "In our tests on 11 semiconductors with no atom heavier than tellurium, r²SCAN's split-off energies were typically 5% under the measured ones (in Carrier and Wei, arXiv:cond-mat/0403409), while its gaps are usually too narrow, and its spin splittings have had only one test against measurement (Sakano et al., arXiv:1205.3005)."}, "notes": ["The bands, and so the gap, were made self-consistent with spin–orbit coupling, with no atom moved.", "The crystal has an inversion, which with time reversal keeps every level twofold, so no band's spins are split.", "Coordinates of k are in the reciprocal axes of the conventional cell.", "The remaining notes are on the crystal's structure and ground state.", "The gap in r²SCAN is typically 20 to 30% too narrow, by our tests."], "structure": {"cell": {"a": 13.562, "b": 3.61, "c": 10.048, "beta": 122.42}, "sites": [["Y", "4i", 0.1192, 0, 0.4613], ["Y", "4i", 0.3401, 0, 0.1997], ["Hg", "4i", 0.3868, 0, 0.8391], ["O", "4i", 0.0823, 0, 0.6531], ["O", "4i", 0.267, 0, 0.3871], ["O", "4i", 0.2979, 0, 0.9454], ["O", "4i", 0.4646, 0, 0.7186]], "relaxed_in": "r²SCAN", "starting_structure": "a calculated one from the Materials Project"}, "values": {"r²SCAN_gap_without_the_coupling_eV": 2.76, "r²SCAN_gap_with_the_coupling_eV": 2.77, "valence_top_at": "near k = (1, 0.33, 0)", "conduction_bottom_at": "Γ", "valence_spin_splitting_meV": 0, "valence_spin_splitting_coefficient_α_eV_Å": 0, "conduction_spin_splitting_meV": 0, "conduction_spin_splitting_coefficient_α_eV_Å": 0}, "ground_state": {"method": "r²SCAN", "program": "dft", "energy_above_hull_meV_per_atom": 0, "magnetic_order": "none"}, "notes_on_the_results": {"notes": ["Without the coupling, neither edge is a threefold level that lies clear of the other bands, so no split-off energy is given."]}, "run_times": {"this_property": ["r²SCAN+SOC single point with band energies (14 atoms, 54 k-points, with a search for the band edges over many further k-points): 25 s on 16 vCPUs (Intel Xeon)."]}}